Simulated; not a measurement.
{"film": "IrAl", "face": "IrAl(110)", "precursor": "IrCl(CO)3", "co_reactants": ["Al(CH3)3"], "about": "A calculated cycle of thermal atomic layer deposition (ALD), in growth on one face of the film itself, so it says nothing of nucleation on another material. Its values are calculated, and use a measurement only where they say so. The precursor and the process may never have been tried, and volatility wasn't calculated. * marks an adsorbed species, (g) a gas and (s) a solid. Formulas show which atoms are joined, and no multiple bonds.", "caveat": "In rev-vdW-DF2's tests of this slab with Cl, CO and an adatom, a finer k-mesh than the energies' moved an energy of adsorption by up to 0.04 eV (2.2%), a wider cell (where the site was the same) by 0.02 eV (1.0%), and more held layers by 0.08 eV (4.1%), where the percentages are of those energies' mean size.", "series": ["Thermal ALD on IrAl(110) with Al(CH3)3, in which the metal's precursor changes", "Thermal ALD on IrAl(110) from IrCl(CO)3, in which the co-reactant changes", "Thermal ALD from IrCl(CO)3 and Al(CH3)3, in which the film or its face changes"], "conditions": "IrCl(CO)3 at 10 Pa for 2 s, then Al(CH3)3 at 100 Pa for 10 s, each followed by 5 s in vacuum. Single Al(CH3)3 units are in equilibrium with larger molecules, which are taken to land as such units with no barrier.", "method": {"slab": "The slab was cut from the crystal at rev-vdW-DF2's lattice (a = 3.006 Å), and is 6.5 Å thick, with its lowest 50% of atoms held and Al and Ir outermost. In rev-vdW-DF2 it had the lowest surface energy, by only 1 to 3%, of 8 endings of 5 low-index faces that aren't polar, each in its smallest cell, at chemical potentials midway between those of the film's equilibria with its two neighbouring solids.", "dft": "Plane-wave PAW DFT in our DFT code. Each adsorbed fragment and each step was calculated alone on a slab about 11 to 14 Å wide. Learned potentials proposed poses and paths, and rev-vdW-DF2 gave the structures and the adsorbates' harmonic vibrations. r²SCAN+rVV10, optB88-vdW and RPBE are single points on those. optB88-vdW is close kin to rev-vdW-DF2, so their agreement shows little. RPBE has no dispersion, and can leave a molecule unbound on those structures, which acts as a false barrier to its landing, so its kinetics means little for bulky precursors.", "network": "The steps were listed by rule: the loss of each ligand, the scissions of small fragments, chosen transfers of H and of ligands, and the ways to volatile products. A step outside that list may be faster. A metal complex or silane that any of our cycles doses is taken only in the pose in which it lands, even where a step makes it on the face. Some have a form that is lower by 0.2 to about 2 eV, so such a step can be far too slow. No step here joins C* to C2*, which can matter. The co-reactant by itself runs on all this cycle's steps, which depend on the precursor's ligands, so its own deposit, and whether growth counts as self-limited, can differ greatly between cycles on one face.", "rates": "Harmonic transition-state theory, on the adsorbates' own modes less a saddle's lowest, with those under 50 cm⁻¹ raised to that, and ideal gases with their full entropy. There's no tunnelling, and equivalent paths count once. Diffusion and a molecule's landing in its adsorbed state are assumed to have no barrier. An atom joins or leaves a solid, with no barrier, as a bare adatom. On a flat face a lone one usually lies well above the solid, so the last ligand may leave more easily at a real step or island. A metal atom can also do so with one of the face's O, as at a kink, and in a further run with one halogen. Either can give etching, which may or may not be real. Where DFT's layers of a compound film's own elements, or of Al or Zn, gather into islands, atoms also pass straight between those and the solids, which can speed etching as well as growth, though a step's values are a lone adatom's. Other atoms first have to leave theirs.", "simulation": "Our own mean-field rate equations, with 15 sites a nm² and nothing fitted to measurements, ran from the clean face for up to 100 cycles. Residues can go on building up for thousands, so even a growth that isn't marked as still changing may later fall, or stop. By-products never return, one with a metal, Si or B but no C or H leaves no faster than its vapour pressure in that functional allows (where it isn't also a reactant, and the calculated solids and 100 Pa of O2 can make it up; RPBE's is often many powers of ten above the others', and can give false etching), and the face keeps its structure. In a cycle, residues stay on top and block the face, and a solid that their chemical potentials favour is only noted. The precursor was also run by itself, on the steps that all its cycles on this face share, and once more with its metal's carbides, nitrides, oxides and phosphides free to grow and one atomic layer of the film within reach. Any carbon of its own can also become graphite, with no barrier, in a third such run, and in no other. In those three its own O, and its N except on a nitride, are crowded as its other fragments are. No other solid has a surface of its own, so the model can miss the growth of an oxide that ends a real window. The cycles ended sooner only where they repeated exactly, or were very slow to integrate. Any others are marked as still changing if their deposit varied by over 5% plus 0.005 atoms a nm² in the last 30, unless they swing. A swing's mean can depend on the time steps. The metal and each calculated compound of the film's two elements can grow, with no barrier to nucleation or to mixing, though a bare metal atom reaches a compound only through its pure solid, and one atomic layer of the earlier film can react in each cycle, or in the whole of a reactant's run by itself. Many windows rest on that depth. Bare foreign adatoms that are under 1e-20 a site name no solid, unless the face also holds islands of them, or bare carbon chains. A gas whose solids weren't calculated is assumed to have another halide's vapour pressure: IrCl3 takes IrI3's. In rev-vdW-DF2 at 300 °C, 37 pairs of one metal's like chlorides, bromides and iodides, of which at least one was under 100 Pa, differed by a mean 0.8 powers of ten (6% of the free energy of vaporisation), and Mo's and Rh's fluorides by up to 4.", "crowding": "A fragment's binding weakens as in DFT's layers of it, or of one with the same two or more atoms other than H, and steeply beyond the densest, which a small cell can make too sharp for a large ligand. Any other, and NH3, is raised by the layer's spreading pressure times its van der Waals footprint, and if it's volatile by at most its binding. Any attraction in DFT's layers is left out, unless single atoms gather into islands. A gas with a calculated vapour pressure counts as volatile above 1e-4 Pa, a sharp switch that can itself start or stop the growth. Only this cycle's own layers lend their curves, so another cycle on this face may crowd the same fragment differently. A molecule that may lie on top of the layer takes almost no room, so one that evaporates slowly can pile up past a layer. A metal complex's saddle is raised as its reactants are, and any other by the mean of its two sides. There are no hydrogen bonds between unlike species, so NH3 and H2O are hindered too much. In 5678 of our rev-vdW-DF2 calculations of a fragment or a saddle in a layer of another, made after this rule was chosen, the mean rise was 0.52 eV, and 0.80 eV by this rule, whose mean error was 0.50 eV (77% of the rises' mean size). 40% of those layers were of O, CO, Cl or F, and 75% on pure metals. A full layer can jam, since a step's products need their whole size in it, which can give a false lack of growth. Growth can be very sensitive to those sizes: making one residue 7% smaller cut one cycle's a hundredfold, and giving fragments that differ only in H their own sizes, in place of one, moved some onsets by over 200 K, in several functionals alike. The model also assumes that H crowds only H, that bare metal atoms crowd only each other, that a co-reactant's own O, N, halogen, Si, B, Al or Zn species crowd only each other (but for O beside a halide or oxide precursor), and that all the rest crowd each other. In DFT's layers those groups do crowd each other. The assumption stands in for a real layer's defects and for reactions on top of it, so the groups' amounts can add up to more than a real face holds. One further run has a single group."}, "checks_against_measurements": ["This model missed our pass mark against published processes (70% of each outcome right, and temperatures within 50 K, better than guessing their median and 75% in order). So did an earlier version, whose cases guided its changes. It ran at its own doses, on flat faces, and is fitted to no case, but wasn't built blind to any. Growth counted, self-limited or not, at any temperature that the paper tried, unless one foreign solid stayed favoured. The figures are rev-vdW-DF2's. Its new cases are too few for a pass. Of 6 processes that grew the metal, it grew it in 3, but all of those are just old cases with one more dose. In 6 that grew an oxide or a nitride, it grew no metal, but nothing else either. For 7 precursors, its temperatures of decomposition were a mean 219 K from the published ones (42% of the absolute temperature; +162 K with its sign), or 120 K (23%; +40 K) if their carbon can become graphite, against 85 K for guessing their median. Many of the published ones are only upper bounds, and one is disputed. On the old cases, which are no test of the changes, it grew the metal in 19 of the 24 that did (RPBE in 4, and rev-vdW-DF2 in 2 if every adsorbate crowds every other), and wrongly in 3 of the 11 that didn't. It was off by 78 K (16%; +58 K) in 18 lowest reported temperatures of growth, against 47 K for guessing, and by 267 K (50%; +255 K) in 8 of decomposition, or 126 K (24%; +37 K) with graphite, against 86 K. Temperatures outside 50 to 650 °C count as those ends, and without graphite 9 of the 15 precursors didn't decompose below 650 °C. Most of the processes that grew the metal burn the ligands of Ru, Rh or Ir, and none confirms the model's growth from a chloride, or of a silicide or an aluminide.", "Against the tabulated enthalpies of 26 whole reactions of 12 precursors (halides, carbonyls and RuO₄), for each molecule of precursor, the mean absolute error was 1.57 eV (47% of the mean size) in rev-vdW-DF2, 1.59 (47%) in r²SCAN+rVV10, 1.94 (57%) in optB88-vdW and 1.76 (52%) in RPBE. Every one was too far uphill in every method, so the methods' spread doesn't show this error. VASP repeated three of them in all but RPBE, and was a further 0.05 to 0.36 eV uphill (2% to 13% of the error). In rev-vdW-DF2, 93 differences between them of over 0.3 eV (5.1 on average) were 15% off, and 95% had the right sign. So rev-vdW-DF2 missed our pass mark (0.5 eV and 15%). For 3 that burn two precursors' ligands, the mean absolute error was 5.53 eV (8.9% of the mean size) in rev-vdW-DF2, 4.46 (7.1%) in r²SCAN+rVV10, 5.67 (9.1%) in optB88-vdW and 4.88 (7.8%) in RPBE. So rev-vdW-DF2 missed our pass mark (the same).", "Against 15 barriers of small molecules on Ru, Rh, Ir and NiAl, derived from measurements (three are those of functionals that match molecular beams, one of them RPBE), the mean absolute error was 0.41 eV (46% of the mean size) in rev-vdW-DF2, 0.50 (55%) in r²SCAN+rVV10, 0.35 (39%) in optB88-vdW and 0.16 (18%) in RPBE. On average rev-vdW-DF2 put the 7 from the gas 0.56 eV (77%) too low, the 5 splittings on the surface 0.29 eV (31%) too low and the 3 recombinations 0.28 eV (22%) too high. In rev-vdW-DF2, 29 differences between them of over 0.2 eV (0.87 on average) were 58% off, and 86% had the right sign. So rev-vdW-DF2 missed our pass mark (0.2 eV and 25%, with differences under 50% off and 85% right in sign). RPBE met it. Trends between faces are barely tested. No measured case had a halogen, a precursor or a large ligand, or was on Mo or a silicide.", "Against 9 binding energies of H, O and small molecules on Ru, Rh and Ir, derived from measurements, the mean absolute error was 0.33 eV (29% of the mean size) in rev-vdW-DF2, 0.49 (43%) in r²SCAN+rVV10, 0.33 (29%) in optB88-vdW and 0.29 (25%) in RPBE. In rev-vdW-DF2, all of them were too strong. RPBE's error is mostly that of NH₃ and two alkanes, which it binds too weakly or not at all. In rev-vdW-DF2, 7 differences between them of over 0.2 eV (0.61 on average) were 25% off, and 100% had the right sign. So rev-vdW-DF2 missed our pass mark (0.2 eV and 25%, with differences under 50% off and 85% right in sign). Trends between faces are barely tested. No measured case had a halogen, a precursor or a large ligand, or was on Mo or a compound."], "this_network": {"fragments": 57, "steps": {"with a saddle": 80, "with no saddle on their lowest proposed path": 4, "with an estimated top": 6, "dropped, since a fragment of theirs falls apart by itself": 2, "left out for want of a value": 1}, "layers": 15, "left_out": ["HCl* + O* → OH* + Cl*"]}, "how_steps_are_given": "Each functional's list is the reaction energy and the barrier (electronic, in eV), and log10 of the rate constant per second at 200, 300 and 400 °C. All are for the bare face, and count from reactants that lie apart, so crowding changes them. A rate is the constant times each reactant's coverage, and a landing's is for one site at its dose's pressure. The bonds and the prefactor are rev-vdW-DF2's, and the prefactor goes with the electronic barrier at 300 °C. The lists of fastest steps rank only scissions, chosen transfers and desorption, and not additions or most other reverse steps, which may be faster.", "cycle": {"simulation": "rev-vdW-DF2's at 200 °C", "outcome": "self-limited growth, off the film's composition, with solid C favoured", "its last cycle's balance for each Ir atom, to two figures, without traces but with side reactions, which an endless supply of gas can make huge": "IrCl(CO)3(g) + 0.66 Al(CH3)3(g) → Ir(s) + 0.42 Al(CH3)2Cl(g) + 0.17 Al(CH3)Cl2(g) + 0.065 AlCl3(g) + 0.23 C2H2(g) + 3 CO(g) + 0.19 H2(g) + 0.5 CH4(g)", "route": "One closed route along that cycle's net flows, for one unit of Ir. Others run beside it, so its net reaction needn't be the balance.", "net": {"reaction": "IrCl(CO)3(g) + 1/2 Al(CH3)3(g) → Ir(s) + 1/2 Al(CH3)Cl2(g) + 1/6 C2H2(g) + 3 CO(g) + 2/3 CH4(g)", "electronic energy, and free energy at 200, 300 and 400 °C with each gas at 1 bar, in eV": {"rev-vdW-DF2": [0.91, -0.99, -1.36, -1.71], "r²SCAN+rVV10": [0.98, -0.93, -1.29, -1.65], "optB88-vdW": [0.91, -0.99, -1.36, -1.71], "RPBE": [1.03, -0.88, -1.24, -1.6]}, "agreement": "The functionals agree on the sign at 300 °C, where they differ by up to 0.12 eV, or 9% of its mean size.", "by_other_methods": {"about": "Enthalpy at 298 K, partly from measurement. The gases and the solid's free atoms are in each method, in Gaussians, with rev-vdW-DF2's vibrations. The atoms condense by their elements' measured enthalpies of sublimation (CRC Handbook, 2000), and a compound forms from its elements in rev-vdW-DF2. It has no spin–orbit coupling, whose lowering of a heavy atom would put deposition further downhill. No rate or simulation uses it. Against the tabulated enthalpies of 12 reductions of gaseous halides and oxides by H₂, the mean absolute error was 0.46 eV (20% of the mean size) in ωB97M-V, 0.55 (23%) in ωB97M(2) and 0.35 (15%) in CCSD(T). So ωB97M-V missed our pass mark (0.5 eV and 15%). On the 26 reactions by which the slabs' methods were checked, the mean absolute error was 0.72 eV (21% of the mean size) in ωB97M-V, 0.85 (25%) in ωB97M(2) and 0.32 (9.4%) in CCSD(T). On the 3 that burn ligands, the mean absolute error was 1.68 eV (2.7% of the mean size) in ωB97M-V, 1.68 (2.7%) in ωB97M(2) and 0.32 (2.1%) in CCSD(T) (on the 1 that gave a value). No scored case had Rh or Ir.", "enthalpy_at_25_°C_eV": {"CCSD(T)": 0.23, "ωB97M-V": 0.03, "ωB97M(2)": 0.77}}}, "doses": [{"dose": "IrCl(CO)3", "sum": "IrCl(CO)3(g) + 1/2 Al(CH3)* → Ir(s) + 1/2 Al(CH3)Cl2(g) + 3 CO(g)", "steps": [{"step": "IrCl(CO)3(g) → IrCl(CO)3*", "rev-vdW-DF2": [-3.05, 0.0, 3.7, 3.6, 3.6], "r²SCAN+rVV10": [-3.49, 0.0, 3.7, 3.6, 3.6], "optB88-vdW": [-2.91, 0.0, 3.7, 3.6, 3.6], "RPBE": [-1.36, 0.0, 3.7, 3.6, 3.6]}, {"step": "IrCl(CO)3* → Ir(CO)3* + Cl*", "note": "Its lowest proposed path had no saddle. Any further barrier is the height of a pose on that path over the lowest one.", "rev-vdW-DF2": [-0.59, 0.0, 13.0, 13.1, 13.1], "r²SCAN+rVV10": [-0.55, 0.0, 13.0, 13.1, 13.1], "optB88-vdW": [-0.61, 0.0, 13.0, 13.1, 13.1], "RPBE": [-0.77, 0.0, 13.0, 13.1, 13.1], "log10_prefactor": 13.1}, {"step": "Ir(CO)3* → Ir(CO)2* + CO*", "rev-vdW-DF2": [-0.51, 0.12, 11.4, 11.6, 11.8], "r²SCAN+rVV10": [-0.62, 0.09, 11.7, 11.9, 12.0], "optB88-vdW": [-0.56, 0.11, 11.5, 11.7, 11.9], "RPBE": [-0.68, 0.1, 11.6, 11.8, 12.0], "bonds_at_the_saddle": "Ir–C 2.55 Å", "log10_prefactor": 12.7}, {"step": "Ir(CO)2* → Ir(CO)* + CO*", "rev-vdW-DF2": [0.03, 0.57, 6.6, 7.6, 8.3], "r²SCAN+rVV10": [0.0, 0.54, 6.9, 7.8, 8.5], "optB88-vdW": [0.04, 0.63, 5.9, 7.1, 7.8], "RPBE": [0.02, 0.74, 4.8, 6.1, 7.0], "bonds_at_the_saddle": "Ir–C 2.59 Å", "log10_prefactor": 12.6}, {"step": "Ir(CO)* → Ir* + CO*", "rev-vdW-DF2": [0.16, 0.66, 5.6, 6.8, 7.7], "r²SCAN+rVV10": [0.14, 0.62, 6.0, 7.2, 8.0], "optB88-vdW": [0.18, 0.73, 4.9, 6.2, 7.2], "RPBE": [0.21, 0.85, 3.6, 5.1, 6.2], "bonds_at_the_saddle": "Ir–C 2.38 Å", "log10_prefactor": 12.6}, {"step": "Al(CH3)* + Cl* → Al(CH3)Cl*", "times": "1/2", "rev-vdW-DF2": [-0.1, 0.09, 10.8, 11.0, 11.1], "r²SCAN+rVV10": [-0.02, 0.12, 10.5, 10.8, 10.9], "optB88-vdW": [-0.18, 0.05, 11.3, 11.4, 11.4], "RPBE": [-0.16, 0.09, 10.8, 11.0, 11.1], "bonds_at_the_saddle": "Al–Cl 2.67 Å", "log10_prefactor": 11.8}, {"step": "Al(CH3)Cl* + Cl* → Al(CH3)Cl2*", "times": "1/2", "rev-vdW-DF2": [-0.04, 0.21, 10.4, 10.8, 11.1], "r²SCAN+rVV10": [-0.03, 0.1, 11.6, 11.7, 11.9], "optB88-vdW": [-0.08, 0.23, 10.1, 10.6, 10.9], "RPBE": [-0.03, 0.29, 9.6, 10.1, 10.5], "bonds_at_the_saddle": "Al–Cl 4.05 Å", "log10_prefactor": 12.6}, {"step": "Al(CH3)Cl2* → Al(CH3)Cl2(g)", "times": "1/2", "rev-vdW-DF2": [1.94, 1.94, -2.6, 0.8, 3.2], "r²SCAN+rVV10": [2.15, 2.15, -4.8, -1.0, 1.6], "optB88-vdW": [1.94, 1.94, -2.6, 0.8, 3.2], "RPBE": [0.93, 0.93, 8.2, 9.7, 10.8], "log10_prefactor": 17.9}, {"step": "CO* → CO(g)", "times": "3", "rev-vdW-DF2": [2.19, 2.19, -6.7, -2.8, -0.1], "r²SCAN+rVV10": [2.42, 2.42, -9.0, -4.7, -1.7], "optB88-vdW": [2.11, 2.11, -5.8, -2.0, 0.6], "RPBE": [1.85, 1.85, -3.1, 0.2, 2.5], "log10_prefactor": 16.5}, {"step": "Ir* → Ir(s)", "reaction_energy_eV": {"rev-vdW-DF2": -1.71, "r²SCAN+rVV10": -1.82, "optB88-vdW": -1.55, "RPBE": -1.53}}]}, {"dose": "Al(CH3)3", "sum": "1/2 Al(CH3)3(g) → 1/2 Al(CH3)* + 1/6 C2H2(g) + 2/3 CH4(g)", "steps": [{"step": "Al(CH3)3(g) → Al(CH3)3*", "times": "1/2", "rev-vdW-DF2": [-1.81, 0.0, 5.0, 4.9, 4.9], "r²SCAN+rVV10": [-2.07, 0.0, 5.0, 4.9, 4.9], "optB88-vdW": [-1.77, 0.0, 5.0, 4.9, 4.9], "RPBE": [-0.77, 0.0, 5.0, 4.9, 4.9]}, {"step": "Al(CH3)3* → Al(CH3)2* + CH3*", "times": "1/2", "note": "Its lowest proposed path had no saddle. Any further barrier is the height of a pose on that path over the lowest one.", "rev-vdW-DF2": [-0.26, 0.0, 13.0, 13.1, 13.1], "r²SCAN+rVV10": [-0.34, 0.0, 13.0, 13.1, 13.1], "optB88-vdW": [-0.17, 0.0, 13.0, 13.1, 13.1], "RPBE": [-0.28, 0.0, 13.0, 13.1, 13.1], "log10_prefactor": 13.1}, {"step": "Al(CH3)2* → Al(CH3)* + CH3*", "times": "1/2", "rev-vdW-DF2": [-0.39, 0.22, 11.0, 11.3, 11.6], "r²SCAN+rVV10": [-0.37, 0.15, 11.7, 11.9, 12.1], "optB88-vdW": [-0.41, 0.28, 10.4, 10.8, 11.1], "RPBE": [-0.46, 0.29, 10.2, 10.7, 11.0], "bonds_at_the_saddle": "Al–C 3.54 Å", "log10_prefactor": 13.2}, {"step": "CH3* → CH2* + H*", "times": "1/3", "rev-vdW-DF2": [-0.05, 0.48, 8.1, 8.8, 9.3], "r²SCAN+rVV10": [-0.17, 0.39, 9.1, 9.6, 10.0], "optB88-vdW": [0.07, 0.62, 6.6, 7.6, 8.2], "RPBE": [0.08, 0.59, 7.0, 7.8, 8.5], "bonds_at_the_saddle": "C–H 1.55 Å", "log10_prefactor": 13.0}, {"step": "CH2* → CH* + H*", "times": "1/6", "rev-vdW-DF2": [-0.15, 0.59, 7.9, 8.8, 9.5], "r²SCAN+rVV10": [-0.21, 0.63, 7.5, 8.5, 9.2], "optB88-vdW": [-0.09, 0.59, 7.9, 8.8, 9.5], "RPBE": [-0.16, 0.7, 6.7, 7.9, 8.7], "bonds_at_the_saddle": "C–H 1.48 Å", "log10_prefactor": 14.0}, {"step": "CH2* + CH* → CH2CH*", "times": "1/6", "rev-vdW-DF2": [-0.76, 0.66, 5.4, 6.6, 7.5], "r²SCAN+rVV10": [-0.73, 0.76, 4.3, 5.8, 6.8], "optB88-vdW": [-0.82, 0.57, 6.3, 7.4, 8.1], "RPBE": [-0.75, 0.76, 4.3, 5.8, 6.8], "bonds_at_the_saddle": "C–C 2.37 Å", "log10_prefactor": 12.4}, {"step": "CH2CH* → C2H2* + H*", "times": "1/6", "rev-vdW-DF2": [-0.55, 0.52, 8.6, 9.4, 9.9], "r²SCAN+rVV10": [-0.69, 0.51, 8.7, 9.5, 10.0], "optB88-vdW": [-0.53, 0.55, 8.2, 9.1, 9.7], "RPBE": [-0.45, 0.58, 8.0, 8.9, 9.5], "bonds_at_the_saddle": "C–H 1.42 Å", "log10_prefactor": 13.9}, {"step": "C2H2* → C2H2(g)", "times": "1/6", "rev-vdW-DF2": [2.75, 2.75, -11.4, -6.5, -3.0], "r²SCAN+rVV10": [3.1, 3.1, -15.1, -9.5, -5.6], "optB88-vdW": [2.6, 2.6, -9.8, -5.1, -1.8], "RPBE": [2.08, 2.08, -4.2, -0.5, 2.1], "log10_prefactor": 17.7}, {"step": "CH3* + H* → CH4*", "times": "2/3", "rev-vdW-DF2": [0.08, 0.73, 4.5, 5.8, 6.8], "r²SCAN+rVV10": [0.18, 0.71, 4.7, 6.0, 6.9], "optB88-vdW": [0.0, 0.77, 4.1, 5.5, 6.5], "RPBE": [-0.23, 0.7, 4.7, 6.1, 7.0], "bonds_at_the_saddle": "C–H 1.48 Å", "log10_prefactor": 12.3}, {"step": "CH4* → CH4(g)", "times": "2/3", "rev-vdW-DF2": [0.12, 0.12, 11.6, 11.6, 11.6], "r²SCAN+rVV10": [0.14, 0.14, 11.4, 11.5, 11.5], "optB88-vdW": [0.16, 0.16, 11.3, 11.3, 11.4], "RPBE": [-0.05, 0.0, 13.0, 13.1, 12.9], "log10_prefactor": 12.7}]}]}, "competing_reactions": {"fastest_steps_of_each_reactant_and_ligand": {"IrCl(CO)3*": [{"step": "IrCl(CO)3* + Al* → Ir(CO)3* + AlCl*", "note": "Its top isn't a converged saddle, but is held where a learned potential's was.", "rev-vdW-DF2": [-1.62, 0.05, 13.0, 13.1, 13.1], "r²SCAN+rVV10": [-1.69, 0.14, 12.1, 12.4, 12.6], "optB88-vdW": [-1.69, 0.02, 13.0, 13.1, 13.1], "RPBE": [-2.17, 0.0, 13.0, 13.1, 13.1], "log10_prefactor": 13.6}, {"step": "IrCl(CO)3* → Ir(CO)3* + Cl*", "values": "as above"}, {"step": "IrCl(CO)3* → Ir(CO)2* + CO* + Cl*, with no saddle by assumption", "note": "Many starts of IrCl(CO)3* fell apart as they relaxed on the learned potential PET-MAD, so the simulation lets it split and rejoin with no saddle, beside any path that has one. DFT didn't test that.", "reaction_energy_eV": {"rev-vdW-DF2": -1.09, "r²SCAN+rVV10": -1.17, "optB88-vdW": -1.17, "RPBE": -1.45}}, {"step": "IrCl(CO)3* → IrCl(CO)3(g)", "rev-vdW-DF2": [3.05, 3.05, -13.1, -7.6, -3.7], "r²SCAN+rVV10": [3.49, 3.49, -17.7, -11.4, -6.9], "optB88-vdW": [2.91, 2.91, -11.6, -6.3, -2.6], "RPBE": [1.36, 1.36, 4.9, 7.4, 9.0], "log10_prefactor": 19.3}], "Al(CH3)3*": [{"step": "Al(CH3)3* → Al(CH3)2* + CH3*", "values": "as above"}, {"step": "Al(CH3)3* → Al(CH3)3(g)", "rev-vdW-DF2": [1.81, 1.81, -1.0, 2.1, 4.3], "r²SCAN+rVV10": [2.07, 2.07, -3.7, -0.1, 2.4], "optB88-vdW": [1.77, 1.77, -0.5, 2.5, 4.7], "RPBE": [0.77, 0.77, 10.0, 11.3, 12.1], "log10_prefactor": 18.1}], "CO*": [{"step": "CO* → CO(g)", "values": "as above"}, {"step": "CO* → C* + O*", "rev-vdW-DF2": [1.5, 2.81, -17.1, -12.0, -8.4], "r²SCAN+rVV10": [1.54, 3.0, -19.1, -13.7, -9.8], "optB88-vdW": [1.4, 2.82, -17.2, -12.1, -8.5], "RPBE": [2.09, 3.19, -21.1, -15.4, -11.3], "bonds_at_the_saddle": "C–O 1.79 Å", "log10_prefactor": 12.7}], "CH3*": [{"step": "CH3* → CH2* + H*", "values": "as above"}, {"step": "CH3* → CH3(g)", "rev-vdW-DF2": [2.04, 2.04, -4.9, -1.3, 1.1], "r²SCAN+rVV10": [1.93, 1.93, -3.6, -0.3, 2.0], "optB88-vdW": [1.99, 1.99, -4.3, -0.9, 1.5], "RPBE": [1.58, 1.58, 0.1, 2.8, 4.6], "log10_prefactor": 16.6}]}, "the_precursor_alone": {"about": "One dose and purge of the precursor on the clean face at 400 °C, in rev-vdW-DF2's simulation.", "gases_given_off_less_taken_up_per_nm2": {"CO(g)": 490, "IrCl(CO)3(g)": -160, "Cl2(g)": 66, "AlCl3(g)": 7.5}, "left_on_each_nm2": {"Cl*": 7.8, "Ir*": 0.068}, "doubt": "For its gases to leave at 400 °C, the model's crowding has to weaken their binding: Cl2's by at least 1.6 eV. On a real face they may stay, or react in another way.", "one_of_its_routes": "IrCl(CO)3(g) → Ir(s) + 1/2 Cl2(g) + 3 CO(g)", "steps": [{"step": "IrCl(CO)3(g) → IrCl(CO)3*", "values": "as above"}, {"step": "IrCl(CO)3* → IrCl(CO)2* + CO*", "note": "In DFT further bonds parted beyond its top.", "rev-vdW-DF2": [-0.76, 0.12, 12.0, 12.2, 12.4], "r²SCAN+rVV10": [-0.87, 0.15, 11.6, 11.9, 12.2], "optB88-vdW": [-0.75, 0.07, 12.5, 12.6, 12.7], "RPBE": [-1.03, 0.0, 13.0, 13.1, 13.1], "bonds_at_the_saddle": "Ir–C 2.97 Å", "log10_prefactor": 13.2}, {"step": "IrCl(CO)2* → IrCl(CO)* + CO*", "rev-vdW-DF2": [-0.68, 0.12, 11.2, 11.5, 11.6], "r²SCAN+rVV10": [-0.74, 0.07, 11.8, 11.9, 12.0], "optB88-vdW": [-0.72, 0.12, 11.3, 11.5, 11.7], "RPBE": [-0.74, 0.11, 11.4, 11.6, 11.7], "bonds_at_the_saddle": "Ir–C 2.59 Å", "log10_prefactor": 12.5}, {"step": "IrCl(CO)* → IrCl* + CO*", "rev-vdW-DF2": [-0.02, 0.98, 2.5, 4.3, 5.5], "r²SCAN+rVV10": [-0.02, 0.96, 2.7, 4.4, 5.7], "optB88-vdW": [-0.02, 1.03, 2.0, 3.8, 5.2], "RPBE": [-0.2, 1.13, 0.9, 3.0, 4.4], "bonds_at_the_saddle": "Ir–C 2.47 Å", "log10_prefactor": 12.9}, {"step": "IrCl* → Ir* + Cl*", "rev-vdW-DF2": [0.55, 0.64, 5.7, 6.9, 7.7], "r²SCAN+rVV10": [0.6, 0.66, 5.5, 6.7, 7.6], "optB88-vdW": [0.54, 0.64, 5.7, 6.9, 7.7], "RPBE": [0.74, 0.83, 3.7, 5.2, 6.3], "bonds_at_the_saddle": "Ir–Cl 3.01 Å", "log10_prefactor": 12.5}, {"step": "CO* → CO(g)", "times": "3", "values": "as above"}, {"step": "2 Cl* → Cl2(g)", "times": "1/2", "note": "No minimum was found for Cl2*, whose pieces stand for it.", "rev-vdW-DF2": [3.77, 3.77, -24.6, -17.7, -12.9], "r²SCAN+rVV10": [4.15, 4.15, -28.6, -21.0, -15.7], "optB88-vdW": [3.78, 3.78, -24.7, -17.8, -13.0], "RPBE": [2.97, 2.97, -16.0, -10.7, -6.9], "log10_prefactor": 15.4}, {"step": "Ir* → Ir(s)", "values": "as above"}]}, "by_thermodynamics": {"about": "Each reactant's most favourable overall reaction by itself or with the film, whatever its rate, among the calculated solids and this network's gases, by rev-vdW-DF2's free energy at 300 °C.", "IrCl(CO)3": {"reaction": "7/3 IrAl(s) + IrCl(CO)3(g) → Al2O3(s) + 1/3 AlCl3(s) + 10/3 Ir(s) + 3 C(s)", "electronic energy, and free energy at 200, 300 and 400 °C with each gas at 1 bar, in eV": {"rev-vdW-DF2": [-9.24, -7.57, -7.24, -6.91], "r²SCAN+rVV10": [-9.87, -8.2, -7.87, -7.54], "optB88-vdW": [-9.68, -8.01, -7.68, -7.35], "RPBE": [-5.72, -4.05, -3.72, -3.39]}, "agreement": "The functionals agree on the sign at 300 °C, where they differ by up to 4.15 eV, or 63% of its mean size."}, "Al(CH3)3": {"reaction": "1/2 IrAl(s) + Al(CH3)3(g) → 1/2 IrAl3(s) + 3/4 C(s) + 9/4 CH4(g)", "electronic energy, and free energy at 200, 300 and 400 °C with each gas at 1 bar, in eV": {"rev-vdW-DF2": [-1.64, -1.99, -2.07, -2.14], "r²SCAN+rVV10": [-1.73, -2.08, -2.16, -2.23], "optB88-vdW": [-1.52, -1.87, -1.94, -2.01], "RPBE": [-1.53, -1.87, -1.95, -2.02]}, "agreement": "The functionals agree on the sign at 300 °C, where they differ by up to 0.22 eV, or 11% of its mean size."}}, "decomposition_in_the_gas": {"method": "Single points in Gaussian bases in our DFT code, on PBE0-D3(BJ) structures, for the single steps that a search with the learned potential OrbMol-v2 found likeliest. Saddles have transition-state theory's rates, and bonds that break without one a ceiling, from rejoining at every collision. The rates are for 10 Pa of the vapour in 100 Pa of N2, and are forward ones alone, so less is lost where the products rejoin. Surfaces, chains and routes of several steps aren't counted, and can be far faster. Against 5 measured rates of silanes' and aluminium alkyls' eliminations at high pressure, the rates were off by a mean factor of 18.1 in ωB97M-V, 19.8 in PBE0-D3(BJ) and 86.0 in r²SCAN-D4. As free-energy barriers, in ωB97M-V, 8 differences between them of over 0.2 eV (0.68 on average) were 29% off, and 100% had the right sign. So ωB97M-V missed our pass mark (tenfold, with differences under 50% off and 85% right in sign). No transition metal's rate was checked, nor the slowing at low pressure. These rates aren't in the simulation.", "IrCl(CO)3": {"fastest_at_400_°C": "IrCl(CO)3 → IrCl(CO)2 + CO", "log10 of a ceiling on the calculated channels' forward rate per second at 200, 300 and 400 °C": {"ωB97M-V": [0.7, 2.7, 3.9], "PBE0-D3(BJ)": [-0.1, 2.1, 3.5], "r²SCAN-D4": [0.0, 2.2, 3.6], "ωB97M(2)": [0.2, 2.4, 3.7], "CCSD(T)": [1.0, 2.9, 4.1]}}, "Al(CH3)3": {"fastest_at_400_°C": "Al(CH3)3 → Al(CH3)2 + CH3", "log10 of a ceiling on the calculated channels' forward rate per second at 200, 300 and 400 °C": {"ωB97M-V": [-21.6, -14.8, -9.9], "PBE0-D3(BJ)": [-18.9, -12.6, -8.1], "r²SCAN-D4": [-17.6, -11.4, -7.1], "ωB97M(2)": [-21.1, -14.3, -9.6], "CCSD(T)": [-20.3, -13.7, -9.0]}}}}, "simulated_growth": {"about": "Simulated every 25 °C. Growth is the metal's atoms a nm² in the last cycle, and counts from 0.15. It's unlimited, as in chemical vapour deposition, if it's over 30 or if a dose of the precursor by itself still deposits over a quarter as much after 200 to 1,900 s of it, on the shared steps, which lack any traps or routes that this cycle's add. That deposit may then still be changing, by tenfold or more. What one reactant deposits otherwise is named at about that share, and etching is a net loss of the metal. Such rates assume an endless supply of gas. Self-limited growth needn't be saturated, since the cycle may clear the residues that stop a reactant by itself. A window is where growth is self-limited, the metal's share of the deposit is within 9 at.% of the film's, the precursor doesn't go on depositing with its residues, and no foreign solid is named. One is named only if it's favoured at the end of every dose (in unlimited growth, of the precursor's), among the elements and the incomplete set of compounds, nearly all binary, that were calculated. The face also has to hold over one atom a nm² of each of its foreign elements, even if only in whole ligands, so a solid may be favoured within a window too. Of several, the one that gains most for each of its atoms is named, though another may be more stable. Where the cycles swing, and no solid passes that test in all of them, one that passes it in over half of them is named. All four functionals put every checked deposition from a halide, a carbonyl or RuO4 too far uphill, by about half of its enthalpy's mean size, so a lack of growth, or etching, may be false even where they agree.", "doubt": "Any metal from the precursor by itself grows at this compound face's rates, though it would soon cover the face, so such growth may be false. The precursor's carbon has no sink in the model's main runs, so any that stays shuts the face, and limits the growth by assumption. A lack of deposition by the precursor alone, or a window's upper end, is therefore no sign that it's stable. In the other limit, if its carbon can also become graphite with no barrier, which may be too easy, the precursor alone first goes on depositing at 250 °C in rev-vdW-DF2. Only bare C atoms and chains become graphite, so any other fragments can jam the face, and delay that by over 100 K. IrCl3 (which is assumed to be as volatile as IrI3) leaves as fast as its vapour pressure in the model allows at 575 to 650 °C in r²SCAN+rVV10. That rate is an upper bound, and the pressure can be several powers of ten off, so any etching, onset or end of growth there is unsure. At 400 °C in r²SCAN+rVV10 the cycles don't settle, but swing, and their mean is given. Such swings need the model's uniform layer, and may not be real. Near or below the simulated amounts of Cl*, DFT's layers rebuild the face or react, so their saturation is unsure, and a real face may go on reacting.", "rev-vdW-DF2": {"outcomes": {"50 to 75 °C": "no growth of IrAl, with solid C favoured", "100 °C": "self-limited growth, with solid C favoured", "125 to 300 °C": "self-limited growth, off the film's composition, with solid C favoured", "325 °C": "unlimited growth, off the film's composition, with solid C favoured", "350 °C": "unlimited growth, off the film's composition, with solid C favoured; the co-reactant by itself, from the clean face, goes on depositing its own metal", "375 °C": "unlimited growth, with solid C favoured; the co-reactant by itself, from the clean face, goes on depositing its own metal", "400 to 450 °C": "unlimited growth, off the film's composition, with solid C favoured; the co-reactant by itself, from the clean face, goes on depositing its own metal", "475 to 550 °C": "unlimited growth, off the film's composition, with solid C favoured", "575 to 650 °C": "unlimited growth, off the film's composition, with solid C favoured; the co-reactant by itself, from the clean face, goes on depositing its own metal"}, "°C": [100, 150, 200, 250, 300, 350, 400], "Ir in a cycle": [0.19, 7.2, 20, 20, 21, 29, 80], "Al in a cycle": [0.19, 0.41, 0, 0.044, 1.0, 17, 210], "Ir from the precursor alone, with no sink for its carbon": [0, 0, 0.035, 0.45, 4.0, 26, 130], "Ir from the precursor alone, if its residues can form solids, and its carbon graphite, with no barrier": [0, 0, 0.035, 0.45, 4.0, 26, 130], "atoms from Al(CH3)3 alone, in one dose after a long exposure of the clean face": [0, 0, 0, 0.075, 1.4, 14, 110], "C left in broken ligands by its first dose": [0, 0, 0, 0, 0, 0, 0], "at_75_°C_where_the_cycles_give_no_growth": {"left_on_each_nm2": {"Al(CH3)*": 6.5, "Ir(CO)2*": 3.7, "H*": 2.1, "AlCl*": 0.1}, "most_limiting_step": "Ir(CO)* → Ir* + CO*, in the dose and purge of Al(CH3)3. Its barrier on the bare face is 0.66 eV. Made ten times faster both ways, it raises the growth a few cycles later from 0.021 to 0.058, the most of 18 tried that pile up no residue. Over the last 20 of 200 more cycles the mean growth is 0.068 with that haste, and 0.021 without. It makes a bare adatom, which real growth may not need."}}, "r²SCAN+rVV10": {"outcomes": {"50 to 100 °C": "no growth of IrAl, with solid C favoured", "125 to 150 °C": "self-limited growth, with solid C favoured", "175 to 300 °C": "self-limited growth, off the film's composition, with solid C favoured", "325 °C": "unlimited growth, off the film's composition, with solid C favoured", "350 to 375 °C": "unlimited growth, off the film's composition, with solid C favoured; a dose converts or removes nearly all of the main solid within reach, so the amounts may depend on that assumed depth", "400 to 450 °C": "unlimited growth, off the film's composition, with solid C favoured", "475 to 650 °C": "unlimited growth, off the film's composition, with solid C favoured; the co-reactant by itself, from the clean face, goes on depositing its own metal"}, "°C": [100, 150, 200, 250, 300, 350, 400], "Ir in a cycle": [0.055, 2.3, 26, 24, 24, 37, 86], "Al in a cycle": [0.055, 2.3, 0, 0, 0.14, 19, 250], "Ir from the precursor alone, with no sink for its carbon": [0, 0.011, 0.023, 0.34, 3.9, 24, 120], "Ir from the precursor alone, if its residues can form solids, and its carbon graphite, with no barrier": [0, 0.011, 0.023, 0.34, 3.9, 24, 120], "atoms from Al(CH3)3 alone, in one dose after a long exposure of the clean face": [0, 0, 0, 0, 0, 0.14, 1.7], "where_the_layer_swings_from_cycle_to_cycle_so_that_the_last_ones'_mean_is_given": "400 °C", "C left in broken ligands by its first dose": [0, 0, 0, 0, 0, 0, 0], "at_100_°C_where_the_cycles_give_no_growth": {"left_on_each_nm2": {"AlCl*": 5.0, "H*": 3.9, "Ir(CO)2*": 3.6, "Al(CH3)*": 2.2}, "most_limiting_step": "The face is still slowly filling with Cl, of which the doses remove less than they bring."}}, "optB88-vdW": {"outcomes": {"50 to 100 °C": "no growth of IrAl, with solid C favoured", "125 to 325 °C": "self-limited growth, off the film's composition, with solid C favoured", "350 to 375 °C": "no growth of IrAl, with solid C favoured", "400 to 475 °C": "unlimited growth, with solid C favoured", "500 to 550 °C": "unlimited growth, off the film's composition, with solid C favoured", "575 to 650 °C": "unlimited growth, off the film's composition, with solid C favoured; the co-reactant by itself, from the clean face, goes on depositing its own metal"}, "°C": [100, 150, 200, 250, 300, 350, 400], "Ir in a cycle": [0.12, 6.4, 17, 17, 18, 0.1, 0.21], "Al in a cycle": [0.013, 0.34, 0, 0.022, 0.52, 0.1, 0.21], "Ir from the precursor alone, with no sink for its carbon": [0, 0, 0.016, 0.14, 1.5, 11, 61], "Ir from the precursor alone, if its residues can form solids, and its carbon graphite, with no barrier": [0, 0, 0.016, 0.14, 1.5, 11, 61], "still_changing_in_the_last_cycle": "350 °C", "earlier_cycles_that_did_grow_where_the_last_doesn't,_if_ten_or_more": {"350 °C": 68, "375 °C": 32}, "C left in broken ligands by its first dose": [0, 0, 0, 0, 0, 0, 0], "at_100_°C_where_the_cycles_give_no_growth": {"left_on_each_nm2": {"Al(CH3)*": 6.6, "Ir(CO)2*": 3.7, "H*": 1.1, "C2H2*": 0.069}, "most_limiting_step": "Ir(CO)* → Ir* + CO*, in the dose and purge of IrCl(CO)3. Its barrier on the bare face is 0.73 eV. Made ten times faster both ways, it raises the growth a few cycles later from 0.12 to 0.35, the most of 20 tried that pile up no residue. Over the last 20 of 200 more cycles the mean growth is 0.35 with that haste, and 0.12 without. It makes a bare adatom, which real growth may not need."}}, "RPBE": {"outcomes": {"50 to 75 °C": "no growth of IrAl, with solid C favoured", "100 to 350 °C": "self-limited growth, off the film's composition, with solid C favoured", "375 to 400 °C": "unlimited growth, off the film's composition, with solid C favoured", "425 to 500 °C": "no growth of IrAl, with solid C favoured", "525 to 600 °C": "no growth of IrAl, with solid C favoured; the co-reactant by itself, from the clean face, goes on depositing its own metal", "625 to 650 °C": "the cycles deposit an excess of the co-reactant's metal, with solid C favoured; the co-reactant by itself, from the clean face, goes on depositing its own metal"}, "°C": [100, 150, 200, 250, 300, 350, 400], "Ir in a cycle": [0.23, 6.2, 16, 18, 19, 19, 18], "Al in a cycle": [0, 0, 0, 0, 0, 0.029, 0.4], "Ir from the precursor alone, with no sink for its carbon": [0.019, 0.015, 0.24, 0.75, 1.8, 4.7, 13], "Ir from the precursor alone, if its residues can form solids, and its carbon graphite, with no barrier": [0.019, 0.015, 0.24, 0.75, 1.8, 4.7, 13], "C left in broken ligands by its first dose": [0, 0, 0, 0, 0, 0, 0], "at_75_°C_where_the_cycles_give_no_growth": {"left_on_each_nm2": {"Al(CH3)*": 5.9, "Ir(CO)2*": 3.7, "H*": 0.22}, "most_limiting_step": "Ir(CO)* → Ir* + CO*, in the dose and purge of Al(CH3)3. Its barrier on the bare face is 0.85 eV. Made ten times faster both ways, it raises the growth a few cycles later from 0.021 to 0.059, the most of 20 tried that pile up no residue. Over the last 20 of 200 more cycles the mean growth is 0.059 with that haste, and 0.021 without. It makes a bare adatom, which real growth may not need."}}, "rev-vdW-DF2, if every adsorbate crowds every other": {"50 to 75 °C": "no growth of IrAl, with solid C favoured", "100 to 125 °C": "self-limited growth, off the film's composition, with solid C favoured", "150 to 200 °C": "no growth of IrAl", "225 °C": "unlimited growth, off the film's composition", "250 to 275 °C": "self-limited growth, off the film's composition, with solid C favoured", "300 to 650 °C": "unlimited growth, off the film's composition, with solid C favoured"}, "rev-vdW-DF2, if a metal atom can join or leave the film with one halogen, as at a kink": {"50 to 75 °C": "no growth of IrAl, with solid C favoured", "100 °C": "self-limited growth, with solid C favoured", "125 to 300 °C": "self-limited growth, off the film's composition, with solid C favoured", "325 °C": "unlimited growth, off the film's composition, with solid C favoured", "350 °C": "unlimited growth, off the film's composition, with solid C favoured; the co-reactant by itself, from the clean face, goes on depositing its own metal", "375 °C": "unlimited growth, with solid C favoured; the co-reactant by itself, from the clean face, goes on depositing its own metal", "400 to 450 °C": "unlimited growth, off the film's composition, with solid C favoured; the co-reactant by itself, from the clean face, goes on depositing its own metal", "475 to 550 °C": "unlimited growth, off the film's composition, with solid C favoured", "575 to 650 °C": "unlimited growth, off the film's composition, with solid C favoured; the co-reactant by itself, from the clean face, goes on depositing its own metal"}}, "one_simulated_cycle": {"about": "Cycle 71 of rev-vdW-DF2's simulation at 200 °C, on each nm². Only the largest amounts are given.", "doses": [{"dose": "IrCl(CO)3", "gases_given_off_less_taken_up": {"CO(g)": 61, "IrCl(CO)3(g)": -20, "C2H2(g)": 1.8, "Al(CH3)2Cl(g)": 1.5, "Al(CH3)Cl2(g)": 1.4, "AlCl3(g)": 0.99, "CH4(g)": 0.95}, "left_after_its_purge": {"C2*": 4.9, "AlCl3*": 3.2, "Cl*": 2.9}, "change_in_solids": {"Ir(s)": 20}}, {"dose": "Al(CH3)3", "gases_given_off_less_taken_up": {"Al(CH3)3(g)": -13, "CH4(g)": 9.2, "Al(CH3)2Cl(g)": 7.2, "H2(g)": 3.0, "C2H2(g)": 2.8, "Al(CH3)Cl2(g)": 2.1, "AlCl3(g)": 0.34}, "left_after_its_purge": {"Al(CH3)*": 7.0, "C2*": 5.0, "C2H2*": 0.91, "H*": 0.14}, "change_in_solids": {}}]}, "simulated_window_up_to_400_°C": {"rev-vdW-DF2": "none", "r²SCAN+rVV10": "none", "optB88-vdW": "none", "RPBE": "none", "agreement": "No functional has one.", "rev-vdW-DF2, if every adsorbate crowds every other": "none", "rev-vdW-DF2, if the steps whose tops weren't found have no barrier": "none", "rev-vdW-DF2, if a metal atom can join or leave the film with one halogen, as at a kink": "none", "self-limited growth, without the window's other conditions": {"rev-vdW-DF2": "100 to 300 °C", "r²SCAN+rVV10": "125 to 300 °C", "optB88-vdW": "125 to 325 °C", "RPBE": "100 to 350 °C"}}}